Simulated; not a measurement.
{"formula": "LaCuO2", "space_group": "R-3m", "property": "point defect", "of": {"defect": "La vacancy"}, "method": {"name": "r²SCAN supercell at one k-point, searched from several starting structures in PBEsol, corrected for its size, and set against HSE06's band edges", "program": "VASP 6.6.1, with our DFT code for the band edges and the permittivity, and pydefect 0.10.1 for the correction", "known_error": "This sort of defect wasn't checked systematically, but donors' levels deeper than 0.1 eV were 0.4 eV from measured ones on average, and anion vacancies' 0.6 eV; formation energies were 0.5 eV off for Schottky and Frenkel pairs, nearly all in halides, and a like calculation of neutral oxygen vacancies was 0.8 eV off."}, "notes": ["Charges from +1 to −3 were calculated, in a supercell of 48 atoms whose images lie 9.8 Å apart. There, at one mean-value k-point, away from Γ, VASP relaxed 23 defect structures with PBEsol, and then, with r²SCAN, the best at each charge that the defect held. A relaxation stops, often at its first step in the second functional, once it is predicted to gain under 4 meV more in the first or 8 meV in the second, and that gain is counted. One that runs out of steps may have up to 50 meV left. The size correction (after Kumagai and Oba) uses a static permittivity of 8.3 to 14.2 by axis.", "At a charge of −1 or above, the vacancy's holes can bond the anions around it in many ways. So further starting structures brought those anions together, or moved one towards the empty site. The most promising new structures, if any, were also relaxed in r²SCAN, and count where it finds them clearly lower. A still lower one isn't ruled out. Much of the conduction-band bottom lies on La, whose 4f levels r²SCAN misplaces, so the defect's levels are less sure than usual.", "The remaining notes are on the crystal's structure and ground state.", "r²SCAN binds monovalent Cu in oxides too weakly against divalent Cu and the metal, by about 0.1 eV for each Cu atom in our test against measurement. So it makes Cu₂O unstable against CuO and Cu, though the real one is stable.", "r²SCAN puts Cu's and Ag's filled d levels too high, so such a compound's gap is typically 0.8 to 1.5 eV too narrow, and can close."], "values": {"host_band_gap_eV": 3.87, "stable_charges": null, "transition_levels": [{"charges": "0/-1", "above_valence_band_eV": null, "below_conduction_band_eV": null}, {"charges": "-1/-2", "above_valence_band_eV": null, "below_conduction_band_eV": null}, {"charges": "-2/-3", "above_valence_band_eV": null, "below_conduction_band_eV": null}], "formation_energy_with_fermi_level_at_valence_band_top_eV": {"0": null, "-1": null, "-2": null, "-3": 8.23}, "formation_energy_with_fermi_level_in_mid_gap_eV": 2.43, "growth_for_these_energies": {"favours_the_defect": "most", "chemical_potentials_from_elements_at_0_K_eV": {"La": -6.98}, "in_equilibrium_with": ["the phases into which the crystal would decompose, in its place", "elemental Cu", "solid La₂CuO₄ from the Materials Project", "solid CuO from the Materials Project"]}, "opposite_growth": {"chemical_potentials_from_elements_at_0_K_eV": {"La": -6.78}, "in_equilibrium_with": ["the phases into which the crystal would decompose, in its place", "elemental Cu", "solid La₂CuO₄ from the Materials Project", "solid La₄CuO₇ from Alexandria"], "adds_to_formation_energy_eV": 0.2}, "unpaired_electrons": {"-1": 2, "-2": 1, "-3": 0}}, "structure": {"cell": {"a": 3.853, "c": 16.889}, "sites": [["La", "3a", 0, 0, 0], ["Cu", "3b", 0, 0, 0.5], ["O", "6c", 0, 0, 0.3937]], "relaxed_in": "r²SCAN", "starting_structure": "a measured one from the Crystallography Open Database"}, "ground_state": {"method": "r²SCAN", "program": "our DFT code", "energy_above_hull_meV_per_atom": 19, "magnetic_order": "none"}, "notes_on_the_results": {"notes": ["Aligned by the mean electrostatic potential, HSE06's valence-band top lies 0.89 eV below r²SCAN's, and its conduction-band bottom 0.22 eV above r²SCAN's, whose gap is 2.75 eV with the supercell's settings. Unless it is said below, a deep level stays put while those edges move, so its depth changes by that edge's shift.", "The level (0/−1) isn't given: a further hole may well be held like the one before it, but this method can't show how deeply. It isn't known whether the defect can turn positive.", "At a charge of −3, its 6 nearest O (at first 2.45 Å away) move about 0.4 Å outwards. At a charge of −2, with one unpaired electron, its 6 nearest O (at first 2.45 Å away) move about 0.4 Å outwards. At a charge of −1, with two unpaired electrons, its 6 nearest O (at first 2.45 Å away) move about 0.4 Å outwards.", "These energies put the crystal 19 meV per atom above its competing phases of other formulas, which is within the functional's error, so it is taken as level with them, which narrows the chemical potentials' range or fixes them.", "The following capture's numbers are only for information, and aren't settled, since the energy of one of its two charges isn't. At a charge of −2 the defect can capture an electron from the conduction-band bottom, which frees 2.19 eV. The atoms then move, by 0.6 amu^½ Å in mass-weighted distance, and give 0.23 eV to phonons, so the emission peaks at 1.96 eV. Of that relaxation, 0.19 eV is the correction for the cell's size, mostly for the ions' polarisation beyond it. The motion and its forces are only those within the cell. They relax too little within the cell for the phonons' energy to be told from noise, but by a classical estimate the band is 0.25 eV wide at half its height at 300 K. As it came, that energy is 61 meV, for a Huang–Rhys factor of 3.7, which is only for information. The two states' parabolas cross 4.3 eV up, which is the classical barrier to capture without light. Any error in HSE06's gap passes into these energies.", "This method gives each carrier all of its band edge's move from r²SCAN to HSE06, or none of it, though a carrier may really take a part. Carriers that several atoms near the defect share are given none, which may leave the calculated state too low at a charge of −1 and −2. So the energy at a charge of −1 or −2 turns on that, and isn't settled. That leaves the list of stable charges and the levels (0/−1), (−1/−2) and (−2/−3) unsettled.", "These numbers aren't settled, and are only for information. The charges that came out stable are 0, −1, −2 and −3. With the Fermi level at the valence-band top, the formation energy came out at 5.04 eV or less at a charge of 0, 5.25 eV at −1 and 6.55 eV at −2. A bound isn't a run's energy, but that of the next charge with a weakly bound carrier added. Counted from the valence-band top, the runs put the level (−1/−2) at 1.30 eV and the level (−2/−3) at 1.68 eV.", "O₂ is taken as no richer than at 1000 K and 1 bar, and all else is at 0 K. With the Fermi level less than 1.13 eV below the conduction-band bottom its energy is below zero, so it would form until it had pushed the Fermi level back.", "The size correction reaches 2.9 eV, so the energy at a charge of −2 and −3 is less sure. Each charge's spin was chosen at a k-point that splits degenerate levels, and in PBEsol unless another came close there, so a higher one may be the true one. HSE06 often makes so wide a gap too narrow, by a few tenths of an eV or, in the widest, by over 2 eV, so levels may lie further from one edge or both than is given, and one just inside the true gap may be missed. The edges' error also passes into the formation energies of charged states, and of those with a shallow or localised carrier."]}, "run_times": {"this_property": ["Our DFT code, r²SCAN single point (4 atoms, 196 k-points): 6 s on 4 vCPUs (AMD EPYC).", "Our DFT code, HSE06 single point with band energies (4 atoms, 196 k-points, bands at 1 k-point): 17 s on 16 vCPUs (AMD EPYC).", "Our DFT code, r²SCAN single point with band energies (4 atoms, 256 k-points, bands at 4 k-points): 6 s on 4 vCPUs (AMD EPYC).", "Our DFT code, r²SCAN DFPT Γ-point phonons, permittivity and Born charges with their ground state (4 atoms, 196 k-points, further k-points of its own for the field's response): 22 s on 4 vCPUs (AMD EPYC).", "pydefect, finite-size charge corrections, 32 runs: 2 to 4 s each on 4 vCPUs (AMD EPYC), summing to 79 s.", "Its runs, timed or not, include those on the perfect crystal, and any on an element, but not those behind its hull of competing phases."]}}